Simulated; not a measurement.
{"formula": "Mg8Ir2Au", "space_group": "C2/m", "property": "plasma frequency and Fermi velocity", "method": {"name": "r²SCAN", "program": "The DFT code and BoltzTraP2 26.3.1", "known_error": "In our tests on 28 metals, its plasma frequencies missed the measured ones by 13% in the median and were mostly too high, most of all in the magnets Fe and FeSn, at 1.7 and 2.6 times the measured."}, "notes": ["BoltzTraP2 interpolated the bands from 783 irreducible k-points. The sums over the Fermi surface are at 300 K, without spin–orbit coupling. The plasma frequency is Drude's, unscreened. All electrons are taken to have one mean free path λ, which isn't calculated. Correlations that make electrons heavier are left out."], "structure": {"cell": {"a": 14.649, "b": 4.468, "c": 6.611, "beta": 113.23}, "sites": [["Mg", "4i", 0.1253, 0, 0.4397], ["Mg", "4i", 0.17, 0, 0.913], ["Mg", "4i", 0.3271, 0, 0.769], ["Mg", "4i", 0.4755, 0, 0.2651], ["Ir", "4i", 0.3065, 0, 0.3372], ["Au", "2a", 0, 0, 0]], "relaxed_in": "r²SCAN", "starting_structure": "a calculated one from the Alexandria database"}, "values": {"plasma_frequency_eV": 4.48, "rms_fermi_velocity_1e5_m_per_s": 6.43, "resistivity_times_mean_free_path_1e-16_ohm_m2": 16.7, "lowest_plasma_frequency_eV": 4.03, "highest_plasma_frequency_eV": 4.9, "resistivity_times_mean_free_path_along_best_axis_1e-16_ohm_m2": 13.9, "resistivity_times_mean_free_path_along_worst_axis_1e-16_ohm_m2": 20.0}, "ground_state": {"method": "r²SCAN", "program": "dft", "energy_above_hull_meV_per_atom": 34, "magnetic_order": "none"}, "notes_on_the_results": {"notes": ["The plasma frequency is 4.90 eV along b, 4.47 normal to the ab plane and 4.03 along a, with a root mean square of 4.48. On their own k-mesh, these sums have 0.34 states per eV and atom at the Fermi level.", "The resistivity times λ is 13.9 × 10⁻¹⁶ Ω m² along b, 17.4 at 6° from the normal to the ab plane and 20.0 at 6° from a, with a harmonic mean of 16.7."]}, "run_times": {"this_property": ["r²SCAN single point with band energies, 5 runs (11 atoms, 243 k-points): from 10 s (bands at 112 k-points) to 21 s (bands at 320 k-points) on 16 vCPUs (AMD EPYC), summing to 76 s.", "BoltzTraP2, band interpolation and Boltzmann transport, 3 runs (11 atoms, 6 bands): from 5 s (112 irreducible k-points) to 9 s (783 irreducible k-points) on 4 vCPUs (AMD EPYC), summing to 20 s.", "Together these used 22 vCPU-minutes."]}}